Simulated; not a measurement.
{"formula": "Zr6AuC4", "space_group": "Cmcm", "property": "orbital make-up of the electronic states", "method": {"name": "r²SCAN, with Löwdin's projections of the states", "program": "our DFT code", "known_error": "In our tests on 61 crystals, our DFT code and VASP agreed within 0.05 eV on a centre and 1 point on a share nine times in ten, but another choice of orbitals often changes a share by 10 to 60% of itself, and typically moves a centre by 0.1 eV, or by 0.3 for an early metal's d and 0.7 for a metal's p."}, "notes": ["Our DFT code projects the states on free atoms' orbitals, made orthogonal by Löwdin's method, and our own script averages over energy, so counts and shares are approximate.", "A shell's centre is the mean energy of the middle 80% of its filled states, over all its element's atoms, and its marks are the means around their 10% and 90% points. Its count includes its share of the bonds, so a formally empty shell has one too.", "Energies are from the Fermi level, and states are counted down to −12 eV, or −17 for Zr 4d and C 2p. A shell may have gaps between its marks, so its centre is a mean and needn't be a level. Weight in a distant band can pull a mark far out, and the centre too.", "Densities of states are of both spins, and are converged to about 5%, except beside narrow peaks and in dips. Those at the Fermi level are averaged over about 0.1 eV, so beside a steep edge they take in its tail.", "The rest of the states lies in shells that aren't named, such as most elements' outer s, or in no orbital, as between the atoms. Most metals' empty p shells aren't projected on, so their neighbours' counts and shares take in part of that weight.", "These states are calculated without spin–orbit coupling, which would split Au 5d."], "structure": {"cell": {"a": 3.385, "b": 11.262, "c": 17.792}, "sites": [["Zr", "4a", 0, 0, 0], ["Zr", "4c", 0, 0.1477, 0.25], ["Zr", "8f", 0, 0.2755, 0.5772], ["Zr", "8f", 0, 0.4619, 0.149], ["Au", "4c", 0, 0.8374, 0.25], ["C", "8f", 0, 0.0894, 0.1217], ["C", "8f", 0, 0.3609, 0.0395]], "relaxed_in": "r²SCAN", "starting_structure": "a calculated one from the Alexandria database"}, "values": {"filled_shells": {"Zr 4d": {"electrons_per_atom": 2.9, "centre_eV": null, "lower_mark_eV": null, "upper_mark_eV": -0.5}, "Au 5d": {"electrons_per_atom": 9.4, "centre_eV": -5.55, "lower_mark_eV": -5.9, "upper_mark_eV": -4.6}, "C 2p": {"electrons_per_atom": 3.3, "centre_eV": -2.83, "lower_mark_eV": -4.2, "upper_mark_eV": -1.7}}, "states_at_the_fermi_level_per_eV_per_atom": 0.36, "mean_states_per_eV_per_atom_in_ranges_from_the_fermi_level": {"−1.5 to 0 eV": 0.43, "−0.3 to 0 eV": 0.34, "0 to 0.3 eV": 0.33, "0 to 1.5 eV": 0.36}, "shares_at_the_fermi_level_percent": {"Zr 4d": 73, "C 2p": 9, "Au 5d": 3, "the rest": 14}, "states_at_the_fermi_level_per_eV_per_atom_of_its_element": {"Zr 4d": 0.48, "Au 5d": 0.13, "C 2p": 0.092}}, "ground_state": {"method": "r²SCAN", "program": "our DFT code", "energy_above_hull_meV_per_atom": 0, "magnetic_order": "none"}, "notes_on_the_results": {"notes": ["Part of Zr 4d lies far down, among the s bands, which pull its lower mark down to −7.8 eV, and can pull its centre too, which comes out at −2.67 eV, so neither is given as a value.", "Within 1.5 eV of the Fermi level the density of states, per eV and atom and averaged over about 0.1 eV, is highest (0.72) at −0.75 eV. It stays above half of that from −1.28 to −0.38 eV. Within 1.5 eV of the Fermi level it is lowest (0.16) at the lower end of that range."]}, "run_times": {"this_property": ["Our DFT code, r²SCAN single point with density of states (22 atoms, 363 k-points, 1,600-point k-mesh for the density of states): 2.9 min on 16 vCPUs (Intel Xeon)."]}}